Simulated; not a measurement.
{"material": "amorphous SiO₂/largely crystalline HfO₂ with an oxide layer of 75% Ga and 25% Nd", "family": "dipole layers between amorphous silica and largely crystalline hafnia", "design": {"dopant": "Ga", "codopant": "Nd", "share": 25}, "added_cations_1e14_per_cm2": {"Ga": 5.44, "Nd": 1.81}, "method": "Learned potentials made this structure. NEP89 quenched the two films, and PET-MAD relaxed them, and then, with every mass set to 25 u, melted the middle of the stack at 5000 K, held it at 3200 K for 4.5 ps, cooled it to 1400 K in 9 ps and then to 100 K, and relaxed it. r²SCAN in our DFT code at 500 eV (PAW, Γ point, dipole correction) then relaxed it for up to 12 steps, towards 0.12 eV/Å. Atoms tagged 0 stayed where the potentials put them, and those tagged 2 moved as one body. The undoped stacks' and crystalline oxides' values were calculated beforehand in our DFT code, with the same PAW files. A threshold shift is the vacuum step of a blank, which is the same stack with a layer of HfO₂, less this stack's. The learned potential is poor for open 4f shells, so it melted La in place of Nd, and only the DFT relaxation tells the two apart. There Nd is trivalent, with its 4f electrons held in the core, so their levels are left out of the gap.", "check_against_measurements": "This method missed its check: for six elements, differences between mean shifts were 0.32 V off, where 0.25 was allowed and predicting no change gives 0.44. That supports a large change's direction, and not its size. The other quantities are unchecked. No measured shift was compared for Ga. No measured shift was compared for Nd.", "limits": "There is no silicon channel, gate metal or fixed charge, and the layer was put at the interface by hand. The potentials have no explicit long-range electrostatics. PET-MAD's energies favour large dipoles more than r²SCAN's do, so it probably exaggerates differences between layers. The slab's free faces can set its gap. The melt's height is fixed by an assumed volume for each oxide, which the added thickness mostly repeats.", "note": "This is one small glass. Its step scatters from glass to glass by 0.6 to 1.2 V, depending on the layer, so only the mean of many is a prediction. A state's shares are as our DFT code divides it among the atoms, and another division would give other shares.", "caution": "Some of these results are doubtful; see the notes after them.", "zero_of_the_shifts": "The blank only adds HfO₂ to HfO₂, which should shift nothing, yet its vacuum step lies 0.26 ± 0.05 V from that of the stack with no layer, for an unknown cause. So the zero of these shifts is unsure by about that much, and those from the blank were mostly more negative than the measured ones. This layer's mean shift is negative from the blank and positive from the stack with no layer, so the calculation doesn't show which way it moves a threshold.", "threshold_shift_of_all_cells_V": {"mean": -0.177, "standard_error": 0.075, "cells": 128, "mean_from_the_stack_with_no_layer": 0.088}, "r2SCAN": {"vacuum_step_hafnia_less_silica_eV": -1.795, "slab_gap_eV": 4.27, "highest_filled_state_shares": {"Si": 0.0, "O": 0.94, "Hf": 0.03, "Ga": 0.01, "Nd": 0.01}, "lowest_empty_state_shares": {"Si": 0.04, "O": 0.59, "Hf": 0.2, "Ga": 0.15, "Nd": 0.02}, "threshold_shift_V": -0.607, "largest_force_left_eV_per_angstrom": 0.079, "dopants": {"Ga": {"effective_coordination_number": 4.18, "oxygen_bond_angstrom": 1.864, "share_of_its_oxygens_on_Si": 0.38, "share_of_its_oxygens_on_Hf": 0.62}, "Nd": {"effective_coordination_number": 5.37, "oxygen_bond_angstrom": 2.358, "share_of_its_oxygens_on_Si": 0.25, "share_of_its_oxygens_on_Hf": 0.67}}, "Si_O_Si_bridges": 42, "oxygens_on_one_Si": 13, "O_O_bonds": 0}, "structure_from_the_learned_potentials": {"cell_angstrom": [10.5, 10.5, 29.0], "elements": "Si O O O O O Si Si Si O O Si O O O O Si O Si O O Si Si O O O Si O O Si O O Si Si O Si O Si O O Si Si Si O O O O O Si O O O O O O O O O Si O O O Si O Si O Si O O O Si O Hf Hf Hf O O O O O O O O O O O O Hf Hf Hf O O Hf Hf Hf O Hf Hf O Hf Hf O O O O O Hf O O O Hf Hf O Hf O O O Hf O Hf O O O O O O O O Hf O O O O O O Hf Hf Hf O Hf O O O O Ga Nd O Ga Ga O O O O Ga Ga O O Nd O O O O O Ga", "tags": "11100010111010010101100000010100011110001100100101010010101101101001010122221122211221111112112221212121112211112111221221111222221221212221112211111111111111111111", "positions_angstrom": [[1.609, 7.805, 11.863], [9.008, 5.158, 9.942], [4.615, 10.06, 10.285], [1.648, 9.165, 5.707], [3.771, 7.743, 5.329], [7.476, 1.032, 5.97], [9.896, 0.814, 14.18], [8.667, 5.42, 8.383], [7.888, 5.033, 11.124], [9.863, 0.133, 12.736], [2.68, 1.933, 12.935], [5.131, 8.196, 6.116], [3.231, 9.12, 15.476], [7.151, 5.95, 8.263], [3.136, 3.356, 7.272], [7.247, 6.54, 11.168], [9.757, 3.975, 6.361], [6.803, 3.908, 10.633], [4.71, 3.02, 7.244], [3.15, 4.435, 11.917], [1.938, 4.303, 9.475], [0.182, 9.459, 6.323], [2.316, 7.725, 6.025], [6.136, 0.165, 7.992], [9.752, 8.157, 5.986], [8.655, 4.036, 7.549], [6.038, 0.501, 6.432], [3.087, 8.507, 12.17], [9.465, 2.635, 5.555], [1.818, 4.783, 11.037], [4.958, 1.707, 6.306], [1.26, 6.576, 5.606], [10.224, 6.617, 6.17], [4.329, 8.687, 11.117], [4.669, 3.387, 13.836], [5.85, 2.642, 10.239], [0.864, 7.602, 13.266], [5.891, 5.716, 7.274], [1.317, 1.88, 8.574], [0.708, 3.971, 7.078], [6.071, 10.364, 9.553], [3.785, 3.049, 12.522], [0.189, 0.71, 8.732], [9.818, 6.382, 7.742], [8.604, 8.784, 11.603], [0.458, 9.828, 7.899], [9.933, 0.17, 5.607], [6.667, 1.22, 10.242], [9.016, 1.282, 6.323], [8.167, 7.953, 14.753], [6.062, 6.858, 6.1], [10.075, 0.388, 10.194], [9.345, 1.273, 7.944], [4.539, 5.926, 8.166], [3.871, 7.589, 10.011], [2.402, 7.455, 7.635], [0.692, 8.864, 11.069], [9.585, 5.311, 5.432], [9.896, 9.785, 11.369], [0.588, 4.053, 11.735], [4.741, 8.423, 7.687], [5.716, 8.375, 11.959], [4.457, 10.28, 16.024], [5.104, 2.772, 8.788], [7.164, 8.147, 11.155], [5.697, 9.625, 5.61], [1.774, 3.389, 8.143], [1.683, 6.409, 11.064], [5.662, 4.224, 6.674], [4.714, 2.457, 11.351], [3.788, 7.325, 8.442], [6.918, 8.984, 9.777], [4.392, 4.66, 23.231], [7.892, 9.913, 23.249], [6.142, 1.996, 22.134], [7.892, 0.881, 21.857], [2.772, 7.516, 20.056], [9.655, 2.205, 19.956], [6.144, 8.618, 23.619], [4.393, 3.407, 21.646], [7.896, 8.662, 21.664], [6.162, 7.641, 19.962], [2.637, 5.966, 16.302], [6.14, 5.808, 23.664], [6.139, 0.562, 23.67], [5.591, 9.192, 15.491], [4.776, 5.276, 18.729], [2.816, 6.343, 18.333], [4.478, 8.825, 19.502], [4.492, 2.857, 15.732], [7.764, 5.041, 18.359], [4.392, 0.88, 21.849], [9.599, 6.199, 18.478], [0.794, 3.473, 19.437], [4.392, 9.914, 23.246], [0.892, 0.881, 21.85], [0.892, 4.662, 23.237], [8.063, 3.424, 19.562], [4.394, 8.66, 21.663], [6.134, 1.053, 18.162], [7.89, 4.66, 23.235], [0.344, 4.706, 17.603], [2.642, 0.564, 23.667], [3.214, 1.013, 15.868], [6.111, 10.214, 19.693], [2.608, 2.21, 19.991], [2.644, 7.25, 22.144], [9.638, 3.368, 23.61], [7.788, 2.18, 17.979], [4.273, 2.345, 18.0], [4.224, 3.591, 19.603], [0.904, 8.861, 19.53], [9.645, 8.62, 23.62], [7.834, 8.823, 19.446], [9.715, 4.726, 19.874], [5.597, 4.258, 16.35], [7.893, 6.136, 21.851], [9.641, 1.999, 22.138], [8.758, 0.593, 15.229], [9.644, 7.251, 22.145], [2.644, 5.809, 23.664], [2.662, 10.036, 19.726], [1.279, 9.968, 17.634], [9.655, 9.889, 19.362], [6.11, 2.566, 19.899], [2.643, 3.369, 23.602], [0.887, 3.408, 21.653], [9.643, 0.564, 23.671], [2.642, 1.997, 22.133], [7.892, 3.408, 21.649], [2.45, 4.68, 19.484], [9.642, 5.809, 23.665], [0.894, 6.133, 21.85], [4.375, 10.243, 17.732], [0.892, 8.659, 21.663], [9.888, 7.146, 14.471], [0.892, 9.915, 23.245], [6.143, 7.251, 22.143], [6.141, 3.366, 23.604], [2.639, 0.955, 18.286], [4.117, 7.729, 17.844], [5.595, 1.14, 16.066], [4.393, 6.133, 21.846], [2.642, 8.621, 23.617], [1.267, 4.741, 16.004], [9.571, 0.765, 17.43], [7.411, 9.942, 17.572], [1.911, 1.817, 14.557], [10.075, 4.009, 13.196], [0.251, 8.023, 15.898], [6.248, 6.875, 16.392], [8.344, 7.653, 17.806], [0.838, 0.295, 14.901], [6.202, 5.492, 17.543], [1.492, 9.316, 15.915], [1.037, 2.121, 17.926], [0.927, 7.23, 18.333], [4.42, 7.134, 15.174], [2.356, 3.351, 15.516], [10.441, 5.15, 14.702], [8.498, 4.714, 12.591], [10.417, 2.391, 14.054], [9.549, 7.47, 20.067], [7.258, 8.489, 16.265]]}, "structure_after_r2SCAN": {"cell_angstrom": [10.5, 10.5, 29.0], "elements": "Si O O O O O Si Si Si O O Si O O O O Si O Si O O Si Si O O O Si O O Si O O Si Si O Si O Si O O Si Si Si O O O O O Si O O O O O O O O O Si O O O Si O Si O Si O O O Si O Hf Hf Hf O O O O O O O O O O O O Hf Hf Hf O O Hf Hf Hf O Hf Hf O Hf Hf O O O O O Hf O O O Hf Hf O Hf O O O Hf O Hf O O O O O O O O Hf O O O O O O Hf Hf Hf O Hf O O O O Ga Nd O Ga Ga O O O O Ga Ga O O Nd O O O O O Ga", "tags": "11100010111010010101100000010100011110001100100101010010101101101001010122221122211221111112112221212121112211112111221221111222221221212221112211111111111111111111", "positions_angstrom": [[1.646, 7.851, 11.833], [9.005, 5.156, 9.938], [4.651, 10.069, 10.275], [1.648, 9.165, 5.707], [3.771, 7.743, 5.329], [7.476, 1.032, 5.97], [9.904, 0.871, 14.161], [8.667, 5.42, 8.383], [7.867, 5.043, 11.102], [9.766, 0.17, 12.728], [2.653, 2.014, 12.88], [5.131, 8.196, 6.116], [3.187, 9.347, 15.48], [7.151, 5.95, 8.263], [3.136, 3.356, 7.272], [7.238, 6.552, 11.136], [9.757, 3.975, 6.361], [6.784, 3.924, 10.612], [4.71, 3.02, 7.244], [3.192, 4.468, 11.812], [1.905, 4.324, 9.458], [0.182, 9.459, 6.323], [2.316, 7.725, 6.025], [6.136, 0.165, 7.992], [9.752, 8.157, 5.986], [8.655, 4.036, 7.549], [6.038, 0.501, 6.432], [3.131, 8.527, 12.164], [9.465, 2.635, 5.555], [1.825, 4.841, 11.007], [4.958, 1.707, 6.306], [1.26, 6.576, 5.606], [10.224, 6.617, 6.17], [4.374, 8.697, 11.11], [4.668, 3.444, 13.761], [5.863, 2.642, 10.225], [0.877, 7.612, 13.214], [5.891, 5.716, 7.274], [1.317, 1.88, 8.574], [0.708, 3.971, 7.078], [6.106, 10.379, 9.552], [3.789, 3.084, 12.452], [0.189, 0.71, 8.732], [9.818, 6.382, 7.742], [8.674, 8.732, 11.581], [0.458, 9.828, 7.899], [9.933, 0.17, 5.607], [6.705, 1.236, 10.231], [9.016, 1.282, 6.323], [8.202, 8.188, 14.706], [6.062, 6.858, 6.1], [10.06, 0.412, 10.192], [9.345, 1.273, 7.944], [4.539, 5.926, 8.166], [3.918, 7.598, 10.008], [2.402, 7.455, 7.635], [0.758, 8.963, 11.078], [9.585, 5.311, 5.432], [9.91, 9.813, 11.37], [0.61, 4.17, 11.779], [4.741, 8.423, 7.687], [5.767, 8.408, 11.941], [4.404, 10.509, 15.989], [5.104, 2.772, 8.788], [7.205, 8.157, 11.136], [5.697, 9.625, 5.61], [1.774, 3.389, 8.143], [1.72, 6.473, 11.002], [5.662, 4.224, 6.674], [4.724, 2.427, 11.327], [3.788, 7.325, 8.442], [6.98, 9.016, 9.77], [4.311, 4.953, 23.169], [7.811, 10.206, 23.187], [6.061, 2.289, 22.072], [7.811, 1.174, 21.795], [2.708, 7.792, 19.997], [9.571, 2.48, 19.881], [6.063, 8.911, 23.556], [4.312, 3.7, 21.584], [7.815, 8.955, 21.602], [6.089, 7.906, 19.89], [2.578, 6.158, 16.293], [6.059, 6.101, 23.602], [6.058, 0.855, 23.608], [5.556, 9.44, 15.462], [4.72, 5.526, 18.708], [2.724, 6.577, 18.303], [4.405, 9.081, 19.433], [4.413, 3.106, 15.671], [7.692, 5.303, 18.274], [4.311, 1.173, 21.787], [9.536, 6.47, 18.413], [0.714, 3.741, 19.367], [4.311, 10.208, 23.184], [0.811, 1.174, 21.788], [0.811, 4.955, 23.175], [7.982, 3.706, 19.495], [4.313, 8.953, 21.601], [6.069, 1.308, 18.113], [7.81, 4.953, 23.173], [0.309, 4.969, 17.562], [2.561, 0.857, 23.605], [3.143, 1.245, 15.87], [6.03, 10.484, 19.654], [2.524, 2.469, 19.915], [2.563, 7.543, 22.082], [9.558, 3.661, 23.548], [7.715, 2.459, 17.914], [4.202, 2.606, 17.937], [4.148, 3.838, 19.542], [0.828, 9.135, 19.473], [9.564, 8.914, 23.558], [7.762, 9.088, 19.384], [9.637, 4.998, 19.808], [5.368, 4.645, 16.239], [7.812, 6.429, 21.789], [9.56, 2.292, 22.076], [8.852, 0.63, 15.301], [9.563, 7.544, 22.083], [2.563, 6.102, 23.602], [2.574, 10.306, 19.638], [1.148, 10.219, 17.557], [9.578, 10.167, 19.336], [6.037, 2.832, 19.844], [2.562, 3.662, 23.54], [0.806, 3.701, 21.59], [9.562, 0.857, 23.609], [2.561, 2.29, 22.071], [7.811, 3.702, 21.587], [2.379, 4.935, 19.453], [9.561, 6.102, 23.602], [0.813, 6.426, 21.788], [4.319, 10.481, 17.699], [0.812, 8.952, 21.601], [9.86, 7.266, 14.405], [0.811, 10.208, 23.183], [6.062, 7.544, 22.081], [6.06, 3.659, 23.542], [2.554, 1.218, 18.192], [4.044, 7.946, 17.773], [5.527, 1.387, 16.028], [4.312, 6.426, 21.784], [2.561, 8.914, 23.555], [1.227, 4.934, 15.953], [9.488, 1.04, 17.482], [7.357, 10.216, 17.547], [1.875, 1.96, 14.494], [10.039, 4.093, 13.194], [0.299, 8.072, 15.819], [6.265, 7.156, 16.362], [8.328, 7.95, 17.738], [0.887, 0.357, 14.741], [6.115, 5.766, 17.487], [1.425, 9.468, 15.889], [0.941, 2.376, 17.848], [0.863, 7.498, 18.304], [4.358, 7.38, 15.293], [2.3, 3.552, 15.404], [10.365, 5.264, 14.682], [8.458, 4.735, 12.571], [10.386, 2.458, 14.011], [9.462, 7.733, 20.007], [7.258, 8.766, 16.183]]}, "notes_on_the_results": {"known_limit": "Where our DFT code holds a lanthanide's 4f shell in the core, it uses pslibrary's PAW files with an added f projector. That projector was set by agreement with VASP, so a repeat in VASP isn't wholly independent. "}, "run_times": ["melt and quench of 2 cells with the learned potential PET-MAD, 64 runs (164 atoms): 2,640 to 5,559 s each on 4 vCPUs (AMD EPYC, Intel Xeon).", "r²SCAN relaxation in our DFT code, 128 runs (164 atoms): 117 to 1,167 s each on 16 vCPUs (AMD EPYC, Intel Xeon).", "HSE06 single point in our DFT code, 4 runs (164 atoms): 481 to 775 s each on 16 vCPUs (AMD EPYC, Intel Xeon)."]}